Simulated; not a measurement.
{"formula": "YCu4In", "space_group": "F-43m", "property": "relaxed structure and formation energy", "method": {"name": "r²SCAN", "program": "dft", "known_error": "On alloys and other crystals with few anions or none in our tests, it missed measured formation enthalpies by 0.05 eV per atom and volumes by 1.5% on average."}, "notes": ["A learned potential took the relaxation's first steps, and DFT finished it. No distortion of lower symmetry was looked for, except any that an order of spins or orbitals brings, so the crystal may be unstable against one.", "The hull is built from a list of measured and predicted phases of these elements, in the same method. Most of those were relaxed by a learned potential and then loosely by DFT, which in a few left the potential's cell as it was.", "In our tests the cohesive energies of 22 transition metals missed by 0.4 eV per atom on average, and a compound carries its elements' errors in proportion.", "The formation energy is relative to hcp Y (ferromagnetic in r²SCAN, unlike the real metal; the moments lower it by about 40 meV per atom), fcc Cu and tetragonal In.", "Our list of phases has no other structure of this formula, so none was compared."], "caution": "Some of these results are doubtful; see the notes after them.", "structure": {"cell": {"a": 7.178}, "sites": [["Y", "4a", 0, 0, 0], ["Cu", "16e", 0.6245, 0.6245, 0.6245], ["In", "4c", 0.25, 0.25, 0.25]], "relaxed_in": "r²SCAN", "before_relaxation": {"source": "a calculated one from the Materials Project", "space_group": "F-43m", "cell": {"a": 7.178}, "sites": [["Y", "4a", 0, 0, 0], ["Cu", "16e", 0.6247, 0.6247, 0.6247], ["In", "4c", 0.25, 0.25, 0.25]]}}, "values": {"formation_energy_eV_per_atom": -0.304, "energy_above_hull_meV_per_atom": 0, "cohesive_energy_eV_per_atom": 3.99, "band_gap_eV": 0.0, "states_at_fermi_level_per_eV_per_atom": 0.04, "unenhanced_sommerfeld_coefficient_mJ_per_K2_per_mol_of_atoms": 0.08, "density_g_per_cm3": 8.22, "volume_Å3_per_atom": 15.41, "magnetic_order": "none", "dimensions_of_bonding": 3, "is_polar": false, "nearest_neighbours_Å": {"Cu–Cu": 2.53, "Cu–In": 2.97, "Y–Cu": 2.98}, "neighbours": {"Y": "12 Cu at 2.98 Å and 4 In at 3.11 Å", "Cu": "6 Cu (3 at 2.53 and 3 at 2.55 Å), 3 In at 2.97 Å and 3 Y at 2.98 Å [icosahedron]", "In": "12 Cu at 2.97 Å and 4 Y at 3.11 Å"}, "lowest_mixture_of_other_formulas": [{"formula": "YCu5In", "space_group": "Pnma", "share_of_atoms": 0.875, "formation_energy_eV_per_atom": -0.244, "structure_is_by_analogy": true}, {"formula": "YCuIn", "space_group": "P-62m", "share_of_atoms": 0.125, "formation_energy_eV_per_atom": -0.5, "structure_is_from": "the Materials Project"}], "energy_above_that_mixture_meV_per_atom": -28}, "notes_on_the_results": {"notes": ["The states at the Fermi level are averaged over about 0.1 eV. Its bands overlap so little that this average may be what gives it most of them, so they and the Sommerfeld coefficient are only rough.", "The relaxed crystal is itself among the listed phases, one from the Materials Project, and the Materials Project or the COD lists a sample in its space group.", "No lower state came from starting with parallel spins.", "It has no gap, as the valence and conduction bands overlap, by at least 0.18 eV.", "Its bands, in r²SCAN, touch or overlap only slightly, and that functional can close a real gap."]}, "run_times": {"relaxation_and_ground_state": ["r²SCAN single point, 5 runs (6 atoms): from 6 s (7×7×7 k-mesh, light settings) to 21 s (7×7×7 k-mesh, spin-polarised, light settings) on 4 vCPUs (AMD EPYC), summing to 65 s.", "r²SCAN relaxation, 2 runs (6 atoms): 23 s (6×6×6 k-mesh, 4 steps) and 23 s (432 k-points, 3 steps) on 4 vCPUs (AMD EPYC).", "r²SCAN single point with band energies, 3 runs (6 atoms, 8×8×8 k-mesh): from 8 s (bands at 6 k-points) to 48 s (bands at 256 k-points) on 4 vCPUs, summing to 78 s.", "Together these used 13 vCPU-minutes."]}}